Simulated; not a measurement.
{"formula": "Sc2V4O9", "space_group": "P2/c", "property": "surface energy and band edges", "of": {"face": "(0 1 0)", "termination": "3 O, with 6 O at 0.25 Å beneath it as cut"}, "method": {"name": "r²SCAN+U (U = 1 eV on V) on a slab", "program": "dft"}, "notes": ["The cut breaks 12.9 V–O (2.03 to 2.12 Å) and 6.4 Sc–O (2.02 to 2.16 Å) bonds per nm², for the two new faces together.", "In the slab, the orbitals that have a U started from the crystal's own filling. The free atoms were slightly shaken. The outer ions' other fillings weren't searched, and one may lie lower.", "The slab is bare and stoichiometric. A learned potential (PET-OMat) chose its cut and starting positions, from which r²SCAN+U relaxed it.", "The remaining notes are on the crystal's structure and ground state.", "In our tests on oxides, the gap in r²SCAN with a U missed measured ones by 0.5 eV on average, and was about as often too wide as too narrow.", "r²SCAN+U can choose the wrong magnetic order, or give one to a crystal that really has none.", "With a U, an order of the d orbitals can distort a crystal far more than it really does."], "caution": "Some of these results are doubtful; see the notes after them.", "values": {"surface_energy_J_per_m2": null, "ionisation_energy_eV": null, "electron_affinity_eV": null}, "structure": {"cell": {"a": 8.897, "b": 5.155, "c": 16.529, "beta": 122.29}, "sites": [["Sc", "4g", 0.1063, 0.2486, 0.3553], ["Sc", "4g", 0.3924, 0.2433, 0.6449], ["V", "4g", 0.0667, 0.2545, 0.9857], ["V", "4g", 0.2337, 0.2461, 0.8147], ["V", "4g", 0.2696, 0.2568, 0.1856], ["V", "4g", 0.4326, 0.2577, 0.0156], ["O", "2e", 0, 0.9419, 0.25], ["O", "2f", 0.5, 0.435, 0.25], ["O", "4g", 0.022, 0.1009, 0.0824], ["O", "4g", 0.154, 0.407, 0.2496], ["O", "4g", 0.1589, 0.4402, 0.5832], ["O", "4g", 0.1862, 0.3856, 0.9193], ["O", "4g", 0.3137, 0.1106, 0.0835], ["O", "4g", 0.3431, 0.0496, 0.4197], ["O", "4g", 0.3452, 0.0936, 0.7521], ["O", "4g", 0.4835, 0.4138, 0.9164]], "relaxed_in": "r²SCAN+U (U = 1 eV on V)", "starting_structure": "a calculated one from the Alexandria database", "slab": {"atoms": 120, "thickness_A": 10.3, "surface_cell": {"a": 8.9, "b": 13.97, "gamma": 90.3}}}, "ground_state": {"method": "r²SCAN+U", "program": "dft", "energy_above_hull_meV_per_atom": 36, "magnetic_order": "antiferromagnetic"}, "notes_on_the_results": {"notes": ["The slab, or the cell that it's set against, may not have kept the crystal's state of spins and orbitals. So its figures are unreliable, and none is given as a value.", "The remaining notes are on the crystal's structure and ground state.", "The crystal's relaxation began in space group P-3c1 with 30 atoms in the primitive cell, and didn't keep that symmetry.", "Against the structure on which the magnetic orders were first compared, the lowest one's relaxation shifts atoms by up to 0.07 Å."], "on_the_method": {"known_error": "None applies, since it gives no value."}}, "run_times": {"this_property": ["The learned potential PET-OMat, first guess at the structure, which DFT may not use (120 atoms): 32 s on 4 vCPUs (AMD EPYC).", "The learned potential PET-OMat, screening and relaxations of candidate slabs, 4 runs: from 13 s (at most 96 atoms) to 4.4 min (at most 200 atoms, 2 faces) on 16 vCPUs, summing to 7.8 min.", "r²SCAN+U single point, with its SCF unconverged, 2 runs (240 atoms, 6 k-points, spin-polarised, cell with vacuum): 4.6 to 15 h each on 32 vCPUs (Intel Xeon).", "r²SCAN+U single point, out of memory (240 atoms, 6 k-points, spin-polarised, cell with vacuum): 39 s on 32 vCPUs (Intel Xeon).", "r²SCAN+U relaxation in a fixed cell, 6 runs (120 atoms, spin-polarised): from 7.5 min (18 k-points, 6 steps) to 38 min (4 k-points, cell with vacuum, 21 steps) on 16 vCPUs, summing to 1.9 h.", "r²SCAN+U relaxation in a fixed cell, 3 runs (spin-polarised, 6 steps): from 18 min (120 atoms, 48 k-points) to 51 min (240 atoms, 9 k-points, cell with vacuum) on 32 vCPUs (Intel Xeon), summing to 99 min.", "r²SCAN+U single point, 9 runs (120 atoms, spin-polarised): from 75 s (12 k-points) to 8.7 min (12 k-points, cell with vacuum) on 16 vCPUs, summing to 40 min.", "r²SCAN+U single point, 2 runs (240 atoms, 12 k-points, spin-polarised, cell with vacuum): 15 to 22 min each on 32 vCPUs (Intel Xeon).", "r²SCAN+U single point with band energies, 2 runs (240 atoms, 12 k-points, bands at 17 k-points, spin-polarised, cell with vacuum): 34 min each on 32 vCPUs (Intel Xeon).", "r²SCAN+U single point with band energies, 2 runs (120 atoms, bands at 1 k-point, spin-polarised): 1.9 min (4 k-points) and 2.0 min (8 k-points) on 16 vCPUs (Intel Xeon).", "HSE06 single point with band energies (120 atoms, 4 k-points, bands at 1 k-point, spin-polarised): 5.1 min on 32 vCPUs (Intel Xeon).", "HSE06 single point, with its SCF unconverged, 2 runs (120 atoms, 4 k-points, spin-polarised, cell with vacuum): 46 to 59 min each on 32 vCPUs (Intel Xeon).", "HSE06 single point, 2 runs (120 atoms, 4 k-points, spin-polarised, cell with vacuum): 6.6 to 10 h each on 32 vCPUs (Intel Xeon).", "Together these used 1393 vCPU-hours.", "These runs were for 4 cuts of its faces together."]}}